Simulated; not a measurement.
{"reaction": "[Bi(H₃SiO₄)(H₂O)₇]²⁺ ⇌ [Bi(H₃SiO₄)(OH)(H₂O)₅]⁺ + H₂O + H⁺", "what": "Loss of a proton from Bi(III) with 1 × silicate, at a net charge of +2", "ligand": {"name": "silicate", "as_a_neutral_molecule": "H₄SiO₄", "SMILES_without_its_movable_protons,_and_with_its_donors_numbered": "[O-:1][Si]([O-:2])([O-:3])[O-:4]"}, "about": "An equilibrium in water at 25 °C and infinite dilution, of the sort that decides what wet etches, cleans and polishes dissolve and keep in solution. A complex here has one central atom, and is given in its lowest form found, with whatever number of bound waters that has. Ions and ligands are crossed to fill series, so many of these species would really precipitate, polymerise or react further, or form too slowly to be seen, and none of that is considered.", "series": ["Loss of a proton from M(III) with 1 × silicate, at a net charge of +2", "Loss of a proton from Bi(III) with 1 × L, at a net charge of +2", "Loss of a proton from Bi(III) with n × silicate, at a net charge of +3 − n", "Loss of a proton from Bi(III) with 1 × silicate, at a net charge of q"], "method": {"solvent": "There are two models of the water, both inside a continuum. The fuller one gives each solute 12 explicit outer waters, beyond any that are bound to its centre. The other has no outer waters. The continuum has no hydrogen bonds, and hydrates small or highly charged ions too weakly, so without outer waters a reaction that neutralises charge is often too favourable by many powers of ten.", "structures": "The learned potential OrbMol-v2, with a cheap continuum and corrections from DFT, searched the number of bound waters, the donors, the protons' places, the shape and the conformation. The lowest forms were then relaxed in B3LYP-D4 by PySCF, in C-PCM water with SMD's radii, with def2-SVP on H to F, def2-TZVP on heavier atoms (less the main groups' f functions), and diffuse functions on N, chalcogens and halogens. They were ranked by their free energy in ωB97M-V, the main method, less 8 kJ/mol for each bound water, which is our estimate of its gain from outer waters. The lowest was given outer waters, as were any close second and any likely form with one or two more bound waters, which may last only among outer ones. The lowest of those was then taken, by that method and the potential's vibrations, or by DFT's own where those were in doubt. It's used in every method. The model with no outer waters uses the form from which that cluster was begun, which needn't be its own lowest. Except under its clusters, a species is described below as it is with no outer waters.", "outer_waters": "The learned potential searched about 250 arrangements of the outer waters on that form, and B3LYP-D4 relaxed the whole of the likeliest cluster in which the solute keeps its protons and ligands. Its vibrations are from one-sided differences of DFT's forces, less the potential's estimate of their anharmonic error. A solute X has the chemical potential of X(H₂O)₁₂, less that of (H₂O)₁₂ at a twelfth of the liquid's concentration. One minimum so stands for the liquid's many arrangements. Bound waters may come off as it relaxes, which leaves more than 12 outer ones, and those further ones are subtracted at water's own chemical potential. The solute's conformation isn't searched again among the waters, so it may keep an inner hydrogen bond that they would really open. A free ligand, or an ion with only water's ligands, usually has the mean of two or three independent searches. Any CCSD(T) value with outer waters is ωB97M-V's, plus what CCSD(T) changes in the reaction without them, in which each proton is for this counted as H₃O⁺ less H₂O. There is none if a species has another form among the waters.", "free_energies": "All methods share the terms for nuclear motion: a rigid rotor with B3LYP-D4's unscaled harmonic vibrations, from differences of its forces, with Grimme's free-rotor entropy for modes under about 100 cm⁻¹. Small imaginary wavenumbers, which waters' nearly free turns often give, count as real. The terms include the spin's multiplicity and the symmetry number, which for a complex and its clusters is that of its donors on the nearest ideal polyhedron, halved if it's chiral and its ligand isn't. A linear complex has the whole molecule's, if that is larger. Other forms, conformers and orbital degeneracy aren't counted. Solutes are at 1 mol/L, and water is the pure liquid.", "energies": "Final energies are single points by PySCF, in the def2-TZVPD basis with density fitting, in SMD's continuum of water at 25 °C, with SMD18's radii for Br and I and at least 2 Å for each metal. Elements past Kr have def2's scalar-relativistic core potentials, and there is no other relativity, no spin–orbit coupling and no counterpoise correction. The second continuum is C-PCM, with 1.2 times the van der Waals radii (1.32 Å for H, and at least 2.4 Å for metals) and no surface tensions. The values in a vacuum are on the same structures. There most ions with two or more negative charges don't bind their last electrons, which only the basis holds in.", "water": "With outer waters, a water molecule's chemical potential is the step from (H₂O)₁₂ to (H₂O)₁₃, by the means of about 16 searches of each. Without them, it's that of one molecule in the continuum, at 55.34 mol/L.", "protons": "With outer waters, the proton's chemical potential is calculated, as the step from (H₂O)₁₂ to H⁺(H₂O)₁₂. Without them it isn't calculated: its hydration free energy is −1112.5 kJ/mol, which Tissandier and colleagues derived from measurements (as given by Kelly, Cramer and Truhlar, J. Phys. Chem. B 111, 408).", "properties": "Charges, spins and Wiberg's bond orders are of ωB97M-V's orbitals in SMD, in intrinsic atomic orbitals that are built on the free atoms' Hartree–Fock orbitals. The frontier levels are that calculation's too, where the lowest empty one is often a diffuse state, and the dipole is about the centre of mass.", "tests": "Of 464 species that were searched again with twice the starts, 13 came out over 14 kJ/mol lower with outer waters, which is 2.5 powers of ten in a constant, and 13 as much higher. The largest fall was 25 kJ/mol. Of 925 searches of outer waters on ions that had several, 1 ended over 25 kJ/mol above their middle one, or the lower of two. Such a stray is left out, but wouldn't be noticed in a complex with a ligand, which nearly always has only one. In 189 reactions with no outer waters, ωB97M-V/def2-QZVPPD was 2.9 kJ/mol from the main method on average (4.2% of their free energies' mean size). In 189 reactions with no outer waters, ωB97M-V by Psi4 was 0.9 kJ/mol from the main method on average (1.3% of their free energies' mean size).", "runs": "The runs below include those on rival forms, whose warnings needn't apply to the forms that are used."}, "results": [{"model": "with 12 outer waters", "equation": "[Bi(H₃SiO₄)(H₂O)₇]²⁺ ⇌ [Bi(H₃SiO₄)(OH)(H₂O)₅]⁺ + H₂O + H⁺", "known_error": "Against 183 pKa values of complexes and oxoacids that were measured, or follow from measured constants, ωB97M-V's values with 12 outer waters were 1.6 powers of ten off on average (26% of their mean size), with a mean error of −0.3. The other methods' average misses were: PBE0-D3(BJ) 2.2, r²SCAN-D4 2.6, CCSD(T) 2.1 (on 81). Between like-charged cases that differ only in the ion or the ligand, the 1548 changes were off by 55% of their measured mean size, and 90% of the 1221 of a power of ten or more had the right sign. Within one oxidation state, the 563 changes were off by 80% of their measured mean size, and 85% of the 362 of a power of ten or more had the right sign. The check of ωB97M-V, whose marks were 2 powers of ten, 50% and 85%, was missed. For the 27 with this case's charges, the mean error was −0.4, with a standard deviation of 1.6. For the 4 with this ion, the mean error was +0.4. For the 2 with this ligand, the mean error was +1.0.", "scatter": "Independent searches of one solute's outer waters scatter by about 6 kJ/mol, which here is a standard deviation of about 1.4 in the value.", "pKa": {"ωB97M-V": 0.2, "PBE0-D3(BJ)": 0.0, "r²SCAN-D4": -0.3}, "agreement": "The 3 methods differ in sign, and span 0.5. They share the structures and the model of the water, whose errors aren't in that spread."}, {"model": "with no outer waters", "equation": "[Bi(H₃SiO₄)(H₂O)₇]²⁺ ⇌ [Bi(H₃SiO₄)(OH)(H₂O)₅]⁺ + H₂O + H⁺", "known_error": "Against 184 pKa values of complexes and oxoacids that were measured, or follow from measured constants, ωB97M-V's values with no outer waters were 3.7 powers of ten off on average (61% of their mean size), with a mean error of −1.6. The other methods' average misses were: PBE0-D3(BJ) 3.7, r²SCAN-D4 3.6, LC-ωPBE-D3(BJ) 3.8, CCSD(T) 4.3 (on 98). Between like-charged cases that differ only in the ion or the ligand, the 1583 changes were off by 91% of their measured mean size, and 87% of the 1256 of a power of ten or more had the right sign. Within one oxidation state, the 564 changes were off by 118% of their measured mean size, and 85% of the 363 of a power of ten or more had the right sign. The check of ωB97M-V, whose marks were 2 powers of ten, 50% and 85%, was missed. For the 27 with this case's charges, the mean error was −3.1, with a standard deviation of 2.6. For the 4 with this ion, the mean error was −2.9. For the 2 with this ligand, the mean error was +2.7.", "pKa": {"ωB97M-V": -0.4, "PBE0-D3(BJ)": 1.9, "r²SCAN-D4": 1.6, "LC-ωPBE-D3(BJ)": 1.7}, "agreement": "The 4 methods differ in sign, and span 2.3. They share the structures and the model of the water, whose errors aren't in that spread.", "in_another_continuum": {"ωB97M-V in C-PCM": -3.1}}], "free_energy's_parts_kJ_per_mol": {"ωB97M-V energy in a vacuum": 723.4, "ωB97M-V SMD solvation": 470.7, "the protons' cited hydration": -1112.5, "B3LYP-D4 nuclear motion, with spin and symmetry": -84.0, "total with no outer waters": -2.4, "ωB97M-V change to the model with outer waters": 3.8, "total with 12 outer waters": 1.4}, "species": [{"species": "[Bi(H₃SiO₄)(H₂O)₇]²⁺", "spin": "singlet", "coordination_number": 8, "shape": "dodecahedral", "bonds_to_the_centre": [{"donor": "O of H₃SiO₄", "B3LYP-D4_lengths_Å": [2.204], "ωB97M-V_bond_orders": [0.52]}, {"donor": "H₂O", "B3LYP-D4_lengths_Å": [2.529, 2.533, 2.535, 2.536, 2.54, 2.708, 2.71], "ωB97M-V_bond_orders": [0.22, 0.22, 0.22, 0.23, 0.22, 0.14, 0.14]}], "ωB97M-V_charges_e": {"Bi": 1.81, "H₃SiO₄": -0.55, "H₂O, on average": 0.11}, "the_ligands'_movable_protons_are_on": {"O": 3}, "most_positive_proton": {"on": "O", "ωB97M-V_charge_e": 0.431, "B3LYP-D4_bond_length_Å": 0.972}, "ωB97M-V_levels_eV": {"highest filled": -10.618, "lowest empty": 0.426}, "ωB97M-V_dipole_D": 13.67, "ωB97M-V_SMD_solvation_energy_kJ_per_mol": -888.0, "B3LYP-D4_zero_point_energy_kJ_per_mol": 567.6, "symmetry_number": 1, "searched": {"relaxations by the learned potential": 660, "constitutions ranked by DFT": 63, "forms that DFT began to relax": 14}, "other_forms": [{"form": "[Bi(H₃SiO₄)(H₂O)₅]²⁺", "spin": "singlet", "shape": "pentagonal pyramidal", "donors": {"O of H₃SiO₄": 1, "H₂O": 5}, "the_ligands'_movable_protons_are_on": {"O": 3}, "free_energy_above_it_with_no_outer_waters_kJ_per_mol": {"ωB97M-V": -6.6, "PBE0-D3(BJ)": -6.3, "r²SCAN-D4": -0.9, "LC-ωPBE-D3(BJ)": -12.5}}, {"form": "[Bi(H₃SiO₄)(H₂O)₆]²⁺", "spin": "singlet", "shape": "pentagonal bipyramidal", "donors": {"O of H₃SiO₄": 1, "H₂O": 6}, "the_ligands'_movable_protons_are_on": {"O": 3}, "free_energy_above_it_with_no_outer_waters_kJ_per_mol": {"ωB97M-V": 3.4, "PBE0-D3(BJ)": 3.1, "r²SCAN-D4": 6.8, "LC-ωPBE-D3(BJ)": 0.4}}], "B3LYP-D4_harmonic_wavenumbers_cm⁻¹": "28 37 48 53 57 70 74 83 85 97 98 102 109 113 122 129 132 144 146 158 162 170 173 188 198 209 222 226 232 266 276 288 316 321 333 347 364 374 384 391 393 402 410 430 439 456 518 521 526 534 549 760 780 784 814 830 862 914 924 993 1556 1559 1570 1571 1575 1578 1586 3424 3480 3734 3735 3743 3754 3758 3791 3792 3799 3802 3808 3814 3816 3823 3832 3838", "B3LYP-D4_atoms_Å": "Bi 0.000 0.000 0.000; O -0.425 1.378 1.667; Si -0.859 1.183 3.193; O -1.209 2.583 3.966; O 0.368 0.342 3.918; O -2.197 0.225 3.373; O -0.005 2.318 -1.022; O -1.679 -1.475 1.207; O 1.386 -1.092 1.821; O 2.425 0.723 -0.147; O -2.341 0.511 -0.808; O 0.448 -0.121 -2.670; O 0.474 -2.589 -0.637; H -0.620 3.344 3.851; H 0.270 0.043 4.835; H -3.076 0.630 3.310; H -0.089 2.937 -0.278; H 0.838 2.543 -1.448; H -1.255 -2.288 1.525; H -2.027 -1.025 2.012; H 1.183 -2.040 1.865; H 1.134 -0.717 2.699; H 2.749 0.753 -1.063; H 2.981 0.067 0.306; H -2.886 -0.291 -0.880; H -2.349 0.912 -1.692; H -0.006 0.590 -3.150; H 0.090 -0.942 -3.044; H 1.261 -2.656 -1.202; H -0.249 -2.934 -1.185", "forms_compared_with_outer_waters": {"about": "Each is from its own search, and as DFT left it. Their free energies are by ωB97M-V and the learned potential's vibrations, and are unsure by about 10 kJ/mol. ", "forms": [{"form": "[Bi(H₃SiO₄)(H₂O)₇]²⁺", "spin": "singlet", "shape": "dodecahedral", "donors": {"O of H₃SiO₄": 1, "H₂O": 7}, "the_ligands'_movable_protons_are_on": {"O": 3}, "free_energy_kJ_per_mol": 0}, {"form": "[Bi(H₃SiO₄)(H₂O)₅]²⁺", "spin": "singlet", "shape": "pentagonal pyramidal", "donors": {"O of H₃SiO₄": 1, "H₂O": 5}, "the_ligands'_movable_protons_are_on": {"O": 3}, "free_energy_kJ_per_mol": 2}]}, "its_clusters_with_outer_waters": [{"hydrogen_bonds_given_to_the_outer_waters": 14, "hydrogen_bonds_taken_from_them": 7, "ωB97M-V_charge_on_them_e": 0.5, "B3LYP-D4_bonds_to_the_centre_Å": {"O of H₃SiO₄": [2.246], "H₂O": [2.479, 2.558, 2.587, 2.595, 2.606, 2.681, 2.753]}, "ωB97M-V_chemical_potential_less_that_with_no_outer_waters_kJ_per_mol": -6.4}], "the_first_cluster's_B3LYP-D4_atoms_Å": "Bi 0.000 0.000 0.000; O -0.098 1.462 1.702; Si -0.384 1.308 3.282; O -0.600 2.765 4.010; O 0.906 0.534 3.927; O -1.738 0.389 3.561; O 0.156 2.236 -1.308; O -1.657 -1.340 1.466; O 1.446 -1.138 1.846; O 2.359 0.479 -0.595; O -2.384 0.765 -0.522; O -0.361 -0.441 -2.694; O 0.360 -2.586 -0.608; H -1.533 3.058 4.032; H 0.883 0.231 4.876; H -2.556 0.941 3.609; H -0.038 2.979 -0.676; H 1.061 2.382 -1.625; H -1.208 -2.160 1.777; H -1.845 -0.802 2.274; H 1.035 -2.008 2.059; H 1.399 -0.606 2.678; H 2.427 0.411 -1.587; H 2.985 -0.191 -0.231; H -2.939 -0.054 -0.583; H -2.391 1.160 -1.426; H -0.967 0.255 -3.020; H -0.874 -1.282 -2.731; H 1.231 -2.709 -1.067; H -0.346 -2.804 -1.260; O 2.841 -2.857 -1.669; H 3.313 -2.440 -0.912; H 2.939 -2.226 -2.398; O -1.783 -2.741 -2.299; H -2.116 -3.454 -2.864; H -2.529 -2.461 -1.708; O -3.273 3.036 0.875; H -3.064 2.181 0.437; H -2.423 3.522 0.824; O -0.590 3.851 0.670; H -0.062 4.578 1.030; H -0.349 3.036 1.192; O 2.190 0.310 -3.270; H 2.725 -0.321 -3.774; H 1.285 -0.080 -3.219; O -3.420 2.524 3.524; H -4.289 2.716 3.906; H -3.481 2.741 2.554; O -1.923 1.837 -2.993; H -1.155 2.292 -2.582; H -2.365 2.476 -3.571; O 3.785 -1.548 0.571; H 4.617 -1.444 1.057; H 3.052 -1.490 1.231; O 0.018 -3.449 1.881; H 0.076 -4.370 2.173; H 0.173 -3.428 0.903; O -3.508 -1.698 -0.502; H -2.999 -1.760 0.337; H -4.443 -1.943 -0.300; O -6.134 -2.386 -0.058; H -6.658 -1.664 0.326; H -6.239 -3.120 0.569; O 0.830 -0.240 6.488; H 0.324 -1.058 6.620; H 1.709 -0.435 6.851"}, {"species": "[Bi(H₃SiO₄)(OH)(H₂O)₅]⁺", "spin": "singlet", "coordination_number": 7, "shape": "distorted pentagonal bipyramidal", "opposite_each_other": ["H₂O and H₂O", "H₂O and OH"], "bonds_to_the_centre": [{"donor": "O of H₃SiO₄", "B3LYP-D4_lengths_Å": [2.202], "ωB97M-V_bond_orders": [0.51]}, {"donor": "OH", "B3LYP-D4_lengths_Å": [2.147], "ωB97M-V_bond_orders": [0.67]}, {"donor": "H₂O", "B3LYP-D4_lengths_Å": [2.505, 2.538, 2.72, 2.79, 2.878], "ωB97M-V_bond_orders": [0.24, 0.21, 0.14, 0.11, 0.1]}], "ωB97M-V_charges_e": {"Bi": 1.75, "H₃SiO₄": -0.57, "H₂O, on average": 0.08, "OH": -0.57}, "the_ligands'_movable_protons_are_on": {"O": 3}, "most_positive_proton": {"on": "O", "ωB97M-V_charge_e": 0.429, "B3LYP-D4_bond_length_Å": 0.972}, "ωB97M-V_levels_eV": {"highest filled": -10.262, "lowest empty": 0.514}, "ωB97M-V_dipole_D": 12.46, "ωB97M-V_SMD_solvation_energy_kJ_per_mol": -386.5, "B3LYP-D4_zero_point_energy_kJ_per_mol": 469.9, "symmetry_number": 1, "searched": {"relaxations by the learned potential": 220, "constitutions ranked by DFT": 29, "forms that DFT began to relax": 9}, "other_forms": [{"form": "[Bi(H₃SiO₄)(OH)(H₂O)₄]⁺", "spin": "singlet", "shape": "pentagonal pyramidal", "donors": {"O of H₃SiO₄": 1, "OH": 1, "H₂O": 4}, "the_ligands'_movable_protons_are_on": {"O": 3}, "free_energy_above_it_with_no_outer_waters_kJ_per_mol": {"ωB97M-V": -12.7, "PBE0-D3(BJ)": -11.3, "r²SCAN-D4": -11.0, "LC-ωPBE-D3(BJ)": -14.4}}, {"form": "[Bi(H₃SiO₄)(OH)(H₂O)₃]⁺", "spin": "singlet", "shape": "square pyramidal", "donors": {"O of H₃SiO₄": 1, "OH": 1, "H₂O": 3}, "the_ligands'_movable_protons_are_on": {"O": 3}, "free_energy_above_it_with_no_outer_waters_kJ_per_mol": {"ωB97M-V": -17.5, "PBE0-D3(BJ)": -18.6, "r²SCAN-D4": -13.9, "LC-ωPBE-D3(BJ)": -23.7}}], "B3LYP-D4_harmonic_wavenumbers_cm⁻¹": "4 27 35 41 49 55 62 65 94 108 116 118 121 134 143 148 165 172 175 185 197 213 221 232 246 249 253 268 303 314 332 334 347 358 365 380 393 397 434 473 496 517 536 672 755 794 801 840 841 863 881 913 1026 1556 1558 1577 1587 1589 3410 3537 3710 3739 3759 3779 3788 3800 3805 3809 3815 3818 3820 3840", "B3LYP-D4_atoms_Å": "Bi 0.000 0.000 0.000; O 0.230 0.241 -2.176; Si -0.027 1.371 -3.266; O -1.660 1.639 -3.339; O 0.763 2.737 -2.764; O 0.560 1.049 -4.764; O -0.768 -2.226 -0.948; O 2.031 -0.684 -0.129; O 0.729 2.396 -0.058; O 0.825 0.786 2.470; O -2.481 1.284 -0.691; O -0.097 -1.876 2.063; H -1.000 -2.183 2.245; H 2.360 -0.905 0.757; H 0.862 2.697 -0.990; H -1.469 -2.634 -0.414; H -2.008 2.306 -3.950; H 0.583 -0.046 2.914; H -2.393 1.433 -1.658; H 0.669 3.567 -3.254; H -3.184 0.623 -0.601; H 0.251 1.462 2.865; H 0.401 -2.682 1.854; H 0.130 0.359 -5.291; H 1.585 2.503 0.388; H -1.152 -2.104 -1.833", "forms_compared_with_outer_waters": {"about": "Each is from its own search, and as DFT left it. Their free energies are by ωB97M-V and the learned potential's vibrations, and are unsure by about 10 kJ/mol. ", "forms": [{"form": "[Bi(H₃SiO₄)(OH)(H₂O)₅]⁺", "spin": "singlet", "shape": "pentagonal bipyramidal", "donors": {"O of H₃SiO₄": 1, "H₂O": 5, "OH": 1}, "the_ligands'_movable_protons_are_on": {"O": 3}, "free_energy_kJ_per_mol": 0}, {"form": "[Bi(H₃SiO₄)(OH)(H₂O)₆]⁺", "spin": "singlet", "shape": "square antiprismatic", "donors": {"O of H₃SiO₄": 1, "H₂O": 6, "OH": 1}, "the_ligands'_movable_protons_are_on": {"O": 3}, "free_energy_kJ_per_mol": 12}, {"form": "[Bi(H₃SiO₄)(OH)(H₂O)₄]⁺", "spin": "singlet", "shape": "pentagonal pyramidal", "donors": {"O of H₃SiO₄": 1, "OH": 1, "H₂O": 4}, "the_ligands'_movable_protons_are_on": {"O": 3}, "free_energy_kJ_per_mol": 13}]}, "its_clusters_with_outer_waters": [{"hydrogen_bonds_given_to_the_outer_waters": 9, "hydrogen_bonds_taken_from_them": 6, "ωB97M-V_charge_on_them_e": 0.32, "B3LYP-D4_bonds_to_the_centre_Å": {"O of H₃SiO₄": [2.183], "OH": [2.194], "H₂O": [2.503, 2.547, 2.642, 2.688, 2.874]}, "ωB97M-V_chemical_potential_less_that_with_no_outer_waters_kJ_per_mol": -18.6}], "the_first_cluster's_B3LYP-D4_atoms_Å": "Bi 0.000 0.000 0.000; O 0.165 0.275 -2.159; Si -0.035 1.342 -3.311; O -1.648 1.648 -3.470; O 0.799 2.701 -2.862; O 0.518 0.811 -4.773; O -0.958 -2.019 -1.221; O 2.117 -0.459 -0.345; O 0.538 2.442 -0.109; O 0.939 0.809 2.385; O -2.418 1.389 -0.695; O 0.451 -2.018 1.644; H -0.431 -2.314 1.974; H 2.571 -0.669 0.486; H 0.725 2.717 -1.034; H -1.295 -2.834 -0.782; H -1.978 2.220 -4.217; H 1.336 0.002 2.749; H -2.331 1.583 -1.651; H 0.894 3.459 -3.502; H -3.138 0.741 -0.644; H 1.685 1.430 2.218; H 0.807 -2.794 1.154; H 1.344 0.262 -4.694; H 1.343 2.656 0.426; H -1.642 -1.700 -1.860; O -1.433 -4.406 0.065; H -1.819 -5.177 -0.376; H -0.455 -4.544 0.070; O 2.684 2.757 1.528; H 2.784 3.581 2.028; H 3.509 2.664 0.979; O 2.728 -0.657 -4.124; H 3.077 -0.006 -3.475; H 2.374 -1.374 -3.556; O 0.989 4.644 -4.712; H 1.898 4.953 -4.844; H 0.779 4.107 -5.512; O -2.362 3.193 -5.543; H -3.071 2.814 -6.085; H -1.543 3.101 -6.085; O 3.278 1.246 -2.064; H 2.844 0.633 -1.406; H 2.576 1.883 -2.303; O 4.782 2.502 -0.155; H 4.313 2.052 -0.904; H 5.474 1.881 0.120; O 0.158 2.824 -6.610; H 0.428 2.692 -7.530; H 0.392 1.998 -6.122; O 1.297 -4.192 0.092; H 1.995 -4.822 0.327; H 1.596 -3.735 -0.731; O 1.755 -2.518 -2.079; H 2.029 -1.797 -1.453; H 0.781 -2.414 -2.081; O -2.044 -2.995 2.341; H -2.746 -2.358 2.138; H -1.993 -3.579 1.549; O -2.793 -0.971 -2.997; H -2.479 -0.077 -3.251; H -2.854 -1.461 -3.832"}], "run_times": ["a search by a learned potential (OrbMol-v2, with a cheap continuum), with single points by B3LYP-D4 in C-PCM water in PySCF (30 atoms): 267 s on 16 vCPUs (Intel Xeon).", "relaxation of the likeliest forms by B3LYP-D4 in C-PCM water, in PySCF, 4 runs (23 to 27 atoms): 140 to 1,213 s each on 8 vCPUs (AMD EPYC, Intel Xeon).", "a search by a learned potential (OrbMol-v2, with a cheap continuum), with single points and forces by B3LYP-D4 in C-PCM water in PySCF, 3 runs (27 to 30 atoms): 408 to 739 s each on 16 vCPUs (AMD EPYC, Intel Xeon).", "relaxation of the likeliest forms by B3LYP-D4 in C-PCM water, in PySCF, 2 runs (29 to 30 atoms): 318 to 1,411 s each on 16 vCPUs (AMD EPYC, Intel Xeon).", "a search by a learned potential (OrbMol-v2, with a cheap continuum), with single points by B3LYP-D4 in C-PCM water in PySCF (3 atoms): 18 s on 8 vCPUs (AMD EPYC).", "relaxation of the likeliest forms by B3LYP-D4 in C-PCM water, in PySCF (3 atoms): 17 s on 4 vCPUs (AMD EPYC).", "vibrations by B3LYP-D4 in C-PCM water, in PySCF (3 atoms): 5 s on 4 vCPUs (AMD EPYC).", "def2-TZVPD single points in PySCF, in four functionals in SMD water, and in ωB97M-V also in C-PCM and a vacuum, 8 runs (3 to 24 atoms): 11 to 1,145 s each on 4 vCPUs (AMD EPYC, Intel Xeon).", "def2-TZVPD single points in PySCF, in four functionals in SMD water, and in ωB97M-V also in C-PCM and a vacuum, 7 runs (26 to 30 atoms): 548 to 1,180 s each on 8 vCPUs (AMD EPYC).", "vibrations by B3LYP-D4 in C-PCM water, in PySCF, 7 runs (20 to 30 atoms): 360 to 1,828 s each on 16 vCPUs (AMD EPYC, Intel Xeon).", "a search of outer waters by a learned potential (OrbMol-v2, with a cheap continuum), 5 runs (59 to 66 atoms): 1,011 to 1,841 s each on 32 vCPUs (AMD EPYC, Intel Xeon).", "relaxation with outer waters by B3LYP-D4 in C-PCM water, in PySCF, 4 runs (60 to 66 atoms): 752 to 1,757 s each on 32 vCPUs (AMD EPYC, Intel Xeon).", "def2-TZVPD single points in PySCF, in three functionals in SMD water, 5 runs (59 to 66 atoms): 853 to 1,344 s each on 32 vCPUs (AMD EPYC, Intel Xeon).", "vibrations with outer waters by B3LYP-D4 in C-PCM water, in PySCF, 8 runs (62 to 66 atoms): 2,444 to 4,946 s each on 32 vCPUs (AMD EPYC, Intel Xeon).", "a search for forms with more bound waters by a learned potential (OrbMol-v2, with a cheap continuum), with single points by B3LYP-D4 in C-PCM water in PySCF (29 atoms): 138 s on 8 vCPUs (AMD EPYC).", "relaxation with outer waters by B3LYP-D4 in C-PCM water, in PySCF (59 atoms): 907 s on 16 vCPUs (AMD EPYC)."]}